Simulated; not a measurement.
{"formula": "IrSb3", "space_group": "Im-3", "property": "sound and Debye temperature", "units": {"Debye temperature": "K", "longitudinal speed of sound": "km/s", "transverse speed of sound": "km/s"}, "notes": ["The starting structure is a measured one from the Crystallography Open Database, with 16 atoms in the primitive cell.", "A method without structure_from relaxed the crystal itself. Its time sums all of its runs on this crystal, with any search of magnetic orders. A method with structure_from starts from that ground state, whose runs its time leaves out, and so does one with relaxed_again_from, which then relaxes the crystal by its own method. Runs on elements and free atoms, which many crystals share, are mostly left out too. Machines differ, so like runs' times can differ severalfold. K-points are counted before symmetry."], "notes_on_several_methods": [{"methods": ["HSE06, from the polycrystal's moduli", "PBE0, from the polycrystal's moduli", "r²SCAN0, from the polycrystal's moduli", "r²SCANh, from the polycrystal's moduli"], "note": "Those differ slightly, which adds to the error of any difference between the runs, and can by itself fail a check."}], "calculated": {"the local density approximation": [{"method": "LDA, from the elastic constants", "program": "our DFT code", "structure_from": "LDA", "calculation": "Christoffel's equation for sound", "values": {"longitudinal speed of sound": 4.64, "transverse speed of sound": 2.66, "Debye temperature": 302}, "vCPU_hours": 0.97, "longest_run": "Our DFT code, LDA relaxation in a fixed cell for the elastic constants (16 atoms, 9×9×9 k-mesh, 5 steps): 1.8 min on 16 vCPUs (AMD EPYC)"}], "GGAs": [{"method": "AM05, from the elastic constants", "program": "VASP 6.6.1", "structure_from": "AM05", "calculation": "Christoffel's equation for sound", "values": {"longitudinal speed of sound": 4.57, "transverse speed of sound": 2.63, "Debye temperature": 297}}, {"method": "BLYP, from the elastic constants", "program": "our DFT code", "structure_from": "BLYP", "calculation": "Christoffel's equation for sound", "values": {"longitudinal speed of sound": 4.23, "transverse speed of sound": 2.52, "Debye temperature": 275}, "vCPU_hours": 1.0, "longest_run": "Our DFT code, BLYP relaxation in a fixed cell for the elastic constants (16 atoms, 8×8×8 k-mesh, 5 steps): 1.9 min on 16 vCPUs (AMD EPYC)"}, {"method": "PBE, from the elastic constants", "program": "our DFT code", "structure_from": "PBE", "calculation": "Christoffel's equation for sound", "values": {"longitudinal speed of sound": 4.45, "transverse speed of sound": 2.58, "Debye temperature": 288}, "vCPU_hours": 1.2, "longest_run": "Our DFT code, PBE relaxation in a fixed cell for the elastic constants (16 atoms, 9×9×9 k-mesh, 5 steps): 2.3 min on 16 vCPUs (AMD EPYC)"}, {"method": "PBEsol, from the elastic constants", "program": "our DFT code", "structure_from": "PBEsol", "calculation": "Christoffel's equation for sound", "values": {"longitudinal speed of sound": 4.59, "transverse speed of sound": 2.63, "Debye temperature": 297}, "vCPU_hours": 1.7, "longest_run": "Our DFT code, PBEsol relaxation in a fixed cell for the elastic constants (16 atoms, 9×9×9 k-mesh, 5 steps): 3.5 min on 16 vCPUs (Intel Xeon)"}, {"method": "revPBE, from the elastic constants", "program": "our DFT code", "structure_from": "revPBE", "calculation": "Christoffel's equation for sound", "values": {"longitudinal speed of sound": 4.4, "transverse speed of sound": 2.57, "Debye temperature": 285}, "vCPU_hours": 1.3, "longest_run": "Our DFT code, revPBE relaxation in a fixed cell for the elastic constants (16 atoms, 9×9×9 k-mesh, 5 steps): 2.6 min on 16 vCPUs (AMD EPYC)"}, {"method": "RPBE, from the elastic constants", "program": "our DFT code", "structure_from": "RPBE", "calculation": "Christoffel's equation for sound", "values": {"longitudinal speed of sound": 4.38, "transverse speed of sound": 2.56, "Debye temperature": 284}, "vCPU_hours": 1.8, "longest_run": "Our DFT code, RPBE relaxation in a fixed cell for the elastic constants (16 atoms, 9×9×9 k-mesh, 5 steps): 4.3 min on 16 vCPUs (Intel Xeon)"}], "GGAs with dispersion forces": [{"method": "BEEF-vdW, from the elastic constants", "program": "VASP 6.6.1", "structure_from": "BEEF-vdW", "calculation": "Christoffel's equation for sound", "values": {"longitudinal speed of sound": 4.33, "transverse speed of sound": 2.54, "Debye temperature": 280}}, {"method": "optB86b-vdW, from the elastic constants", "program": "VASP 6.6.1", "structure_from": "optB86b-vdW", "calculation": "Christoffel's equation for sound", "values": {"longitudinal speed of sound": 4.49, "transverse speed of sound": 2.59, "Debye temperature": 290}}, {"method": "optB88-vdW, from the elastic constants", "program": "VASP 6.6.1", "structure_from": "optB88-vdW", "calculation": "Christoffel's equation for sound", "values": {"longitudinal speed of sound": 4.42, "transverse speed of sound": 2.57, "Debye temperature": 285}}, {"method": "PBE+D3, from the elastic constants", "program": "our DFT code", "structure_from": "PBE+D3", "calculation": "Christoffel's equation for sound", "values": {"longitudinal speed of sound": 4.55, "transverse speed of sound": 2.61, "Debye temperature": 294}, "vCPU_hours": 1.1, "longest_run": "Our DFT code, PBE+D3 relaxation in a fixed cell for the elastic constants (16 atoms, 9×9×9 k-mesh, 5 steps): 2.1 min on 16 vCPUs (AMD EPYC)"}, {"method": "rev-vdW-DF2, from the elastic constants", "program": "VASP 6.6.1", "structure_from": "rev-vdW-DF2", "calculation": "Christoffel's equation for sound", "values": {"longitudinal speed of sound": 4.47, "transverse speed of sound": 2.58, "Debye temperature": 289}}, {"method": "revPBE+D3, from the elastic constants", "program": "our DFT code", "structure_from": "revPBE+D3", "calculation": "Christoffel's equation for sound", "values": {"longitudinal speed of sound": 4.59, "transverse speed of sound": 2.62, "Debye temperature": 297}, "vCPU_hours": 2.8, "longest_run": "Our DFT code, revPBE+D3 relaxation in a fixed cell for the elastic constants (16 atoms, 9×9×9 k-mesh, 5 steps): 7.1 min on 16 vCPUs (Intel Xeon)"}, {"method": "rVV10, from the elastic constants", "program": "VASP 6.6.1", "structure_from": "rVV10", "calculation": "Christoffel's equation for sound", "values": {"longitudinal speed of sound": 4.35, "transverse speed of sound": 2.53, "Debye temperature": 278}}, {"method": "vdW-DF-cx, from the elastic constants", "program": "VASP 6.6.1", "structure_from": "vdW-DF-cx", "calculation": "Christoffel's equation for sound", "values": {"longitudinal speed of sound": 4.55, "transverse speed of sound": 2.61, "Debye temperature": 294}}, {"method": "vdW-DF2, from the elastic constants", "program": "VASP 6.6.1", "structure_from": "vdW-DF2", "calculation": "Christoffel's equation for sound", "values": {"longitudinal speed of sound": 4.08, "transverse speed of sound": 2.43, "Debye temperature": 261}}, {"method": "vdW-DF3-opt2, from the elastic constants", "program": "VASP 6.6.1", "structure_from": "vdW-DF3-opt2", "calculation": "Christoffel's equation for sound", "values": {"longitudinal speed of sound": 4.48, "transverse speed of sound": 2.59, "Debye temperature": 289}}], "meta-GGAs": [{"method": "LAK, from the elastic constants", "program": "VASP 6.6.1", "structure_from": "LAK", "calculation": "Christoffel's equation for sound", "values": {"longitudinal speed of sound": 4.51, "transverse speed of sound": 2.69, "Debye temperature": 296}}, {"method": "MS2, from the elastic constants", "program": "VASP 6.6.1", "structure_from": "MS2", "calculation": "Christoffel's equation for sound", "values": {"longitudinal speed of sound": 4.64, "transverse speed of sound": 2.68, "Debye temperature": 302}}, {"method": "OFR2, from the elastic constants", "program": "VASP 6.6.1", "structure_from": "OFR2", "calculation": "Christoffel's equation for sound", "values": {"longitudinal speed of sound": 4.65, "transverse speed of sound": 2.68, "Debye temperature": 303}}, {"method": "r²SCAN+D3, from the elastic constants", "program": "our DFT code", "structure_from": "r²SCAN+D3", "calculation": "Christoffel's equation for sound", "values": {"longitudinal speed of sound": 4.72, "transverse speed of sound": 2.76, "Debye temperature": 310}, "vCPU_hours": 1.7, "longest_run": "Our DFT code, r²SCAN+D3 relaxation in a fixed cell for the elastic constants (16 atoms, 9×9×9 k-mesh, 5 steps): 3.2 min on 16 vCPUs (AMD EPYC)"}, {"method": "r²SCAN+D4, from the elastic constants", "program": "our DFT code", "structure_from": "r²SCAN+D4", "calculation": "Christoffel's equation for sound", "values": {"longitudinal speed of sound": 4.72, "transverse speed of sound": 2.75, "Debye temperature": 310}, "vCPU_hours": 1.8, "longest_run": "Our DFT code, r²SCAN+D4 relaxation in a fixed cell for the elastic constants (16 atoms, 9×9×9 k-mesh, 5 steps): 3.4 min on 16 vCPUs (AMD EPYC)"}, {"method": "r²SCAN+rVV10, from the elastic constants", "program": "our DFT code", "structure_from": "r²SCAN+rVV10", "calculation": "Christoffel's equation for sound", "values": {"longitudinal speed of sound": 4.72, "transverse speed of sound": 2.75, "Debye temperature": 309}, "vCPU_hours": 2.5, "longest_run": "Our DFT code, r²SCAN+rVV10 relaxation in a fixed cell for the elastic constants (16 atoms, 9×9×9 k-mesh, 5 steps): 6.1 min on 16 vCPUs (Intel Xeon)"}, {"method": "r²SCAN, from the elastic constants", "program": "our DFT code", "structure_from": "r²SCAN", "calculation": "Christoffel's equation for sound", "values": {"longitudinal speed of sound": 4.68, "transverse speed of sound": 2.75, "Debye temperature": 308}, "vCPU_hours": 1.8, "longest_run": "Our DFT code, r²SCAN relaxation in a fixed cell for the elastic constants (16 atoms, 9×9×9 k-mesh, 5 steps): 3.9 min on 16 vCPUs (AMD EPYC)"}, {"method": "r²SCAN, from the elastic constants", "program": "VASP 6.6.1", "structure_from": "r²SCAN", "calculation": "Christoffel's equation for sound", "values": {"longitudinal speed of sound": 4.69, "transverse speed of sound": 2.75, "Debye temperature": 308}}, {"method": "SCAN, from the elastic constants", "program": "VASP 6.6.1", "structure_from": "SCAN", "calculation": "Christoffel's equation for sound", "values": {"longitudinal speed of sound": 4.71, "transverse speed of sound": 2.74, "Debye temperature": 309}}], "hybrid functionals": [{"method": "B3LYP, from the polycrystal's moduli", "program": "our DFT code", "structure_from": "B3LYP", "calculation": "small strains in a hybrid", "caution": "Some of these results are doubtful; see the notes after them.", "values": {"Debye temperature": 304}, "vCPU_hours": 0.73, "longest_run": "Our DFT code, B3LYP relaxation in a fixed cell for the elastic constants (16 atoms, 3×3×3 k-mesh, 4 steps): 81 s on 16 vCPUs (Intel Xeon)", "notes_on_the_results": {"notes": ["Our DFT code strained the relaxed crystal in B3LYP. Its stresses aren't corrected for its coarse k-mesh, since r²SCAN's gap is so narrow that a strain may close it."]}}, {"method": "HSE06+D3, from the polycrystal's moduli", "program": "our DFT code", "structure_from": "HSE06+D3", "calculation": "small strains in HSE06", "notes": ["Our DFT code strained the relaxed crystal in HSE06+D3. Its stresses are corrected for a coarse k-mesh by runs of r²SCAN+rVV10."], "values": {"Debye temperature": 323}, "vCPU_hours": 0.66, "longest_run": "Our DFT code, r²SCAN+rVV10 relaxation in a fixed cell for the elastic constants (16 atoms, 6×6×6 k-mesh, 5 steps): 44 s on 16 vCPUs (AMD EPYC)"}, {"method": "HSE06, from the polycrystal's moduli", "program": "our DFT code", "structure_from": "HSE06", "calculation": "small strains in HSE06", "notes": ["Our DFT code strained the relaxed crystal in HSE06. Its stresses are corrected for a coarse k-mesh by runs of r²SCAN."], "values": {"Debye temperature": 316}, "vCPU_hours": 2.1, "longest_run": "Our DFT code, r²SCAN relaxation in a fixed cell for the elastic constants (16 atoms, 7×7×7 k-mesh, 5 steps): 3.4 min on 16 vCPUs (Intel Xeon)"}, {"method": "HSEsol, from the polycrystal's moduli", "program": "our DFT code", "structure_from": "HSEsol", "calculation": "small strains in a hybrid", "notes": ["Our DFT code strained the relaxed crystal in HSEsol. Its stresses are corrected for a coarse k-mesh by runs of r²SCAN."], "values": {"Debye temperature": 321}, "vCPU_hours": 1.9, "longest_run": "Our DFT code, HSEsol relaxation in a fixed cell for the elastic constants (16 atoms, 2×2×2 k-mesh, 4 steps): 2.7 min on 16 vCPUs (AMD EPYC)"}, {"method": "PBE0, from the polycrystal's moduli", "program": "our DFT code", "structure_from": "PBE0", "calculation": "small strains in a hybrid", "notes": ["Our DFT code strained the relaxed crystal in PBE0. Its stresses are corrected for a coarse k-mesh by runs of r²SCAN."], "values": {"Debye temperature": 318}, "vCPU_hours": 1.8, "longest_run": "Our DFT code, r²SCAN relaxation in a fixed cell for the elastic constants (16 atoms, 7×7×7 k-mesh, 4 steps): 2.8 min on 16 vCPUs (Intel Xeon)"}, {"method": "r²SCAN0, from the polycrystal's moduli", "program": "our DFT code", "structure_from": "r²SCAN0", "calculation": "small strains in a hybrid", "notes": ["Our DFT code strained the relaxed crystal in r²SCAN0. Its stresses are corrected for a coarse k-mesh by runs of r²SCAN."], "values": {"Debye temperature": 329}, "vCPU_hours": 1.4, "longest_run": "Our DFT code, r²SCAN relaxation in a fixed cell for the elastic constants (16 atoms, 7×7×7 k-mesh, 4 steps): 86 s on 16 vCPUs (AMD EPYC)"}, {"method": "r²SCANh, from the polycrystal's moduli", "program": "our DFT code", "structure_from": "r²SCANh", "calculation": "small strains in a hybrid", "notes": ["Our DFT code strained the relaxed crystal in r²SCANh. Its stresses are corrected for a coarse k-mesh by runs of r²SCAN."], "values": {"Debye temperature": 317}, "vCPU_hours": 1.9, "longest_run": "Our DFT code, r²SCAN relaxation in a fixed cell for the elastic constants (16 atoms, 7×7×7 k-mesh, 5 steps): 3.2 min on 16 vCPUs (Intel Xeon)"}]}}